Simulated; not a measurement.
{"formula": "Ti6In2Si", "space_group": "P-62m", "property": "electric field gradients and quadrupole couplings", "method": {"name": "r²SCAN", "program": "dft", "known_error": "In our tests on 74 crystals, none a known magnet or with a U, 83 quadrupole couplings lay typically 10% from the measured ones, but small ones can be far off, and in four salts with nearly degenerate d orbitals Fe's Mössbauer splittings were mostly 1.6 to 3 times too large."}, "notes": ["The gradients are for atoms at rest. Vzz is the tensor's principal value of largest size. A coupling is the size of eQVzz/h, for the isotope's tabulated quadrupole moment Q (Stone, IAEA, INDC(NDS)-0833, 2021). A site's number counts its element's sites in the structure's order.", "Spin–orbit coupling is left out, which can move the gradients at and beside In. In our tests it moved some heavy elements' by next to nothing, and Bi's in Bi₂Se₃ by over half.", "The remaining notes are on the crystal's structure and ground state.", "r²SCAN can give a metal moments that are too large, or that the real one lacks, and can choose the wrong order."], "caution": "Some of these results are doubtful; see the notes after them.", "values": {"sites": {"Ti1": {"Vzz_1e21_V_per_m2": 1.19, "asymmetry": 0.29, "isotope": "49Ti", "quadrupole_coupling_size_MHz": 7.08, "highest_NQR_line_MHz": 1.5}, "Ti2": {"Vzz_1e21_V_per_m2": 2.56, "asymmetry": 0.93, "isotope": "49Ti", "quadrupole_coupling_size_MHz": 15.3, "highest_NQR_line_MHz": 2.98}, "In": {"Vzz_1e21_V_per_m2": 18.2, "asymmetry": 0.06, "Vzz_axis": "along c", "isotope": "115In", "quadrupole_coupling_size_MHz": 340, "highest_NQR_line_MHz": 56.6}, "Si": {"Vzz_1e21_V_per_m2": 0.05, "asymmetry": 0.2}}}, "structure": {"cell": {"a": 7.546, "c": 3.302}, "sites": [["Ti", "3f", 0.2529, 0, 0], ["Ti", "3g", 0.6383, 0, 0.5], ["In", "2c", "1/3", "2/3", 0], ["Si", "1b", 0, 0, 0.5]], "relaxed_in": "r²SCAN", "starting_structure": "a calculated one from the Alexandria database"}, "ground_state": {"method": "r²SCAN", "program": "dft", "energy_above_hull_meV_per_atom": 44, "magnetic_order": "antiferromagnetic"}, "notes_on_the_results": {"notes": ["By Löwdin's projections, In's p orbital along the axis of Vzz holds 0.76 electrons, and the two across it 1.03 each on average. These counts move charge from anions to cations, so they compare only between sites with like neighbours, and to about 0.03 electron. In our tests such counts followed large changes of a gradient, but not always those of about 10%.", "At Ti1, Ti2 and Si, a coarser mesh of k-points may change the gradient by up to a quarter, or by 0.04 × 10²¹ V/m² where it is small.", "The gradients are those of the magnetic state, whose order, uneven filling of the orbitals or slight distortion can give a site a gradient or an asymmetry that the structure's symmetry forbids. Where it makes a site's atoms differ, the largest is given. Vzz runs from +0.71 to +1.19 at Ti1. An NQR line leaves out the hyperfine field of that order, which would split it.", "Where the asymmetry is near 1, Vzz's sign and axis say little.", "The remaining notes are on the crystal's structure and ground state.", "In its magnetic order, a distortion strains the crystal by up to 0.3%, which is averaged out in the structure that is given."]}, "run_times": {"this_property": ["r²SCAN single point with electric field gradients, 2 runs (18 atoms, spin-polarised): 91 s (300 k-points) and 2.5 min (600 k-points) on 16 vCPUs (AMD EPYC).", "r²SCAN single point (18 atoms, 300 k-points, spin-polarised): 71 s on 16 vCPUs (AMD EPYC).", "Together these used 83 vCPU-minutes."]}}